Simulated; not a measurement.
{"formula": "Sc4Ag2InGa", "space_group": "R-3m", "property": "relaxed structure and formation energy", "method": {"name": "r²SCAN", "program": "dft", "known_error": "On alloys and other crystals with few anions or none in our tests, it missed measured formation enthalpies by 0.05 eV per atom and volumes by 1.5% on average. Its competing phases and elements may have used one too. Put on one zero, their energies agreed within 0.13 meV per atom in nine of ten, but about one magnetic run in fifty ended in another state."}, "notes": ["A learned potential took the relaxation's first steps, and DFT finished it. No distortion of lower symmetry was looked for, except any that an order of spins or orbitals brings, so the crystal may be unstable against one.", "The hull is built from a list of measured and predicted phases of these elements, in the same method. Most of those were relaxed by a learned potential and then loosely by DFT, which in a few left the potential's cell as it was.", "In our tests the cohesive energies of 22 transition metals missed by 0.4 eV per atom on average, and a compound carries its elements' errors in proportion.", "The states at the Fermi level are averaged over about 0.1 eV.", "A label such as Sc1 counts that element's sites, in the structure's order.", "The formation energy is relative to hcp Sc (ferromagnetic in r²SCAN, unlike the real metal; the moments lower that metal by about 40 meV per Sc atom), fcc Ag, tetragonal In and α-Ga.", "Our list of phases has no other structure of this formula, so none was compared."], "values": {"formation_energy_eV_per_atom": -0.462, "energy_above_hull_meV_per_atom": 7, "cohesive_energy_eV_per_atom": 3.85, "band_gap_eV": 0.0, "states_at_fermi_level_per_eV_per_atom": 0.59, "unenhanced_sommerfeld_coefficient_mJ_per_K2_per_mol_of_atoms": 1.39, "density_g_per_cm3": 5.93, "volume_Å3_per_atom": 20.32, "magnetic_order": "none", "dimensions_of_bonding": 3, "is_polar": false, "nearest_neighbours_Å": {"Sc–Ga": 2.86, "Sc–Ag": 2.91, "Sc–In": 3.02}, "neighbours": {"Sc1": "3 Ga at 2.95 Å, 4 Ag (1 at 2.98 and 3 at 3.05 Å), 1 In at 3.07 Å and 6 Sc (3 at 3.33 and 3 at 3.43 Å)", "Sc2": "1 Ga at 2.86 Å, 4 Ag (3 at 2.91 and 1 at 2.98 Å), 3 In at 3.02 Å and 6 Sc (3 at 3.43 and 3 at 3.57 Å)", "Ag": "8 Sc (3 at 2.91, 2 at 2.98 and 3 at 3.05 Å) and 3 In at 3.38 Å", "In": "8 Sc (6 at 3.02 and 2 at 3.07 Å) and 6 Ag at 3.38 Å", "Ga": "8 Sc (2 at 2.86 and 6 at 2.95 Å) [cube]"}, "shortest_distances_of_other_pairs_Å": {"Ag–Ga": 3.5}, "lowest_mixture_of_other_formulas": [{"formula": "ScAg2", "space_group": "I4/mmm", "share_of_atoms": 0.375, "formation_energy_eV_per_atom": -0.292, "structure_is_from": "the Materials Project"}, {"formula": "Sc3Ga2", "space_group": "I4/mcm", "share_of_atoms": 0.312, "formation_energy_eV_per_atom": -0.643, "structure_is_from": "the Materials Project"}, {"formula": "Sc2In", "space_group": "P6_3/mmc", "share_of_atoms": 0.188, "formation_energy_eV_per_atom": -0.477, "structure_is_from": "the Materials Project"}, {"formula": "ScIn", "space_group": "P4/mmm", "share_of_atoms": 0.125, "formation_energy_eV_per_atom": -0.556, "structure_is_from": "the Materials Project"}], "energy_above_that_mixture_meV_per_atom": 7}, "structure": {"cell": {"a": 4.865, "c": 23.79}, "sites": [["Sc", "6c", 0, 0, 0.1292], ["Sc", "6c", 0, 0, 0.3797], ["Ag", "6c", 0, 0, 0.2544], ["In", "3a", 0, 0, 0], ["Ga", "3b", 0, 0, 0.5]], "relaxed_in": "r²SCAN", "before_relaxation": {"source": "a calculated one from the Alexandria database", "space_group": "R-3m", "cell": {"a": 4.89, "c": 23.884}, "sites": [["Sc", "6c", 0, 0, 0.129], ["Sc", "6c", 0, 0, 0.3794], ["Ag", "6c", 0, 0, 0.2536], ["In", "3a", 0, 0, 0], ["Ga", "3b", 0, 0, 0.5]]}}, "notes_on_the_results": {"notes": ["No lower state came from starting with parallel or opposed spins."]}, "run_times": {"relaxation_and_ground_state": ["The learned potential PET-MAD, first guess at the structure, which DFT may not use (8 atoms): 19 s on 4 vCPUs (Intel Xeon).", "r²SCAN single point, 11 runs: from 11 s (8 atoms, 196 k-points, light settings) to 25 s (16 atoms, 98 k-points, spin-polarised, light settings) on 4 vCPUs, summing to 3.1 min.", "r²SCAN relaxation (8 atoms, 256 k-points, 5 steps): 20 s on 4 vCPUs (AMD EPYC).", "r²SCAN single point with band energies (8 atoms, 256 k-points, bands at 154 k-points): 9 s on 16 vCPUs (AMD EPYC).", "Together these used 17 vCPU-minutes."]}}